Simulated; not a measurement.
{"formula": "Cu2MoSe4", "space_group": "P-42m", "property": "point defect", "of": {"defect": "Mg on Cu's site"}, "method": {"name": "r²SCAN+rVV10 supercell at one k-point, searched from several starting structures in PBEsol, corrected for its size, and set against HSE06's band edges", "program": "VASP 6.6.1, with our DFT code for the band edges and the permittivity, and pydefect 0.10.1 for the correction"}, "notes": ["Charges from +1 to −3 were calculated, in a supercell of 56 atoms whose images lie 11.0 Å apart. There, at one mean-value k-point, away from Γ, VASP relaxed 19 defect structures with PBEsol, and then, with r²SCAN+rVV10, the best at each charge that the defect held. A relaxation stops, often at its first step in the second functional, once it is predicted to gain under 4 meV more in the first or 8 meV in the second, and that gain is counted. One that runs out of steps may have up to 50 meV left. The size correction (after Kumagai and Oba) uses a static permittivity of 6.4 to 8.6 by axis.", "The remaining notes are on the crystal's structure and ground state.", "r²SCAN+rVV10 puts Cu's and Ag's filled d levels too high, so such a compound's gap is typically 0.6 to 1.1 eV too narrow, and can close."], "caution": "Some of these results are doubtful; see the notes after them.", "structure": {"cell": {"a": 5.497, "c": 5.48}, "sites": [["Cu", "2e", 0.5, 0, 0], ["Mo", "1a", 0, 0, 0], ["Se", "4n", 0.2441, 0.2441, 0.2566]], "relaxed_in": "r²SCAN+rVV10", "starting_structure": "a calculated one from the Alexandria database"}, "values": {"host_band_gap_eV": 1.35, "stable_charges": [1, 0], "further_charges_may_be_stable": true, "transition_levels": [{"charges": "+1/0", "above_valence_band_eV": null, "below_conduction_band_eV": null}], "formation_energy_with_fermi_level_at_valence_band_top_eV": {"+1": 1.27, "0": null, "-1": 3.52}, "formation_energy_with_fermi_level_in_mid_gap_eV": 1.95, "growth_for_these_energies": {"favours_the_defect": "most", "chemical_potentials_from_elements_at_0_K_eV": {"Mg": -2.72, "Cu": -0.16}, "in_equilibrium_with": ["the phases into which the crystal would decompose, in its place", "solid CuSe from our own calculations", "solid MgSe from the Materials Project"]}, "unpaired_electrons": {"+1": 0, "0": 1}}, "ground_state": {"method": "r²SCAN+rVV10", "program": "our DFT code", "energy_above_hull_meV_per_atom": 45, "magnetic_order": "none"}, "notes_on_the_results": {"notes": ["Aligned by the mean electrostatic potential, HSE06's valence-band top lies 0.35 eV below r²SCAN+rVV10's, and its conduction-band bottom 0.17 eV above r²SCAN+rVV10's, whose gap is 0.83 eV with the supercell's settings. Unless it is said below, a deep level stays put while those edges move, so its depth changes by that edge's shift.", "It isn't known whether the defect can turn negative.", "At a charge of +1, it has 4 Se at 2.55 Å and 2 Mo at 2.89 Å, where Cu had 4 Se at 2.40 Å and 2 Mo at 2.75 Å. At a charge of 0 the defect has the localised electron. 44% of its orbital is on one Mo, with 13% on another Mo and 7% on one Cu, up to 5.2 Å away. The first Mo's 4 bonds to Se, of 2.36 Å, lengthen by 0.02 Å.", "These energies put the crystal 45 meV per atom above its competing phases of other formulas, so it is taken as level with them, which narrows the chemical potentials' range or fixes them.", "The following capture's numbers are only for information, and aren't settled, since the energy of one of its two charges isn't. At a charge of 0 the defect can capture a hole from the valence-band top, which frees 0.70 eV. The atoms then move, by 1.0 amu^½ Å in mass-weighted distance, and give 0.05 eV to phonons, so the emission peaks at 0.65 eV. They relax too little within the cell for the phonons' energy to be told from noise, but by a classical estimate the band is 0.12 eV wide at half its height at 300 K. As it came, that energy is 27 meV, for a Huang–Rhys factor of 1.9, which is only for information. The two states' parabolas cross 2.0 eV up, which is the classical barrier to capture without light. Any error in HSE06's gap passes into these energies.", "At a charge of −1 the extra electrons spread widely from each of the search's usual starting structures that settled in PBEsol, whose conduction band lies too low. So four distorted starting structures were relaxed again at a k-point where that band lies 0.22 eV higher. None gave a settled structure with those electrons localised in the gap. A DX centre isn't ruled out.", "At a charge of 0 the electron is loosely trapped. In our tests such ones came out up to 1.1 eV deeper than in HSE06, so that charge's energy and levels aren't settled.", "These numbers aren't settled, and are only for information. With the Fermi level at the valence-band top, the formation energy came out at 1.97 eV at a charge of 0. A localised carrier's energy is from an orbital of the distorted cell without it, and moves with its band edge from r²SCAN to HSE06. Counted from the valence-band top, the runs put the level (+1/0) at 0.70 eV.", "At a charge of −1, where it isn't stable, the last carriers may be the band's own, which only so small a cell holds near the defect. Only the nearest neighbours are listed, so longer bonds may be left out.", "The remaining notes are on the crystal's structure and ground state.", "Another structure of this formula, one built by analogy with a form of Cu₂WSe₄, in space group I-42m, lies 8 meV per atom below the crystal."], "on_the_method": {"known_error": "Twenty donors' levels were 0.15 eV from measured ones on average, but the seven deeper than 0.1 eV were 0.4 off and the worst 1.4; formation energies were 0.5 eV off for Schottky and Frenkel pairs, nearly all in halides, and a like calculation of neutral oxygen vacancies was 0.8 eV off."}}, "run_times": {"this_property": ["Our DFT code, r²SCAN single point, 2 runs (7 atoms): 7 s (54 k-points) and 14 s (250 k-points) on 4 vCPUs (AMD EPYC).", "Our DFT code, r²SCAN single point with band energies, 4 runs (7 atoms): from 11 s (108 k-points, bands at 4 k-points) to 22 s (128 k-points, bands at 99 k-points) on 4 vCPUs, summing to 61 s.", "Our DFT code, HSE06 single point with band energies (7 atoms, 5×5×5 k-mesh, bands at 6 k-points): 60 s on 16 vCPUs (AMD EPYC).", "Our DFT code, r²SCAN DFPT Γ-point phonons, permittivity and Born charges with their ground state (7 atoms, 128 k-points, further k-points of its own for the field's response): 34 s on 16 vCPUs (AMD EPYC).", "pydefect, finite-size charge corrections, 26 runs: 2 to 4 s each on 4 vCPUs, summing to 62 s.", "Its runs, timed or not, include those on the perfect crystal, and any on an element, but not those behind its hull of competing phases."]}}